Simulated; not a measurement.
{"series": "A metal's adatom takes a ligand from the terrace and desorbs (the metal and its face: W on W(110); the atoms of that element that it already has: 1; its other ligands, which are O atoms: 0; the atoms of that element on the cell's terrace: 1)", "what_changes": "the element that it takes", "about": "These values are gathered from the members' own records, and the series may have further members that aren't given here. A pair of members is compared in the methods that have both. The methods disagree on it if two put it in opposite orders, each by more than any stated margin, and it's otherwise too close to tell if one is within that margin. Signs are counted likewise. A percentage is null where the mean size is within the margin. Agreement between methods doesn't show that they're right.", "quantities": [{"quantity": "the barrier to the ligand's uptake, from the lowest earlier minimum, in eV", "methods_and_checks": ["Plane-wave PAW DFT on slabs in the DFT code, with no zero-point terms. A learned potential proposed the structures, r²SCAN+rVV10 converged them, and any other method is a single point on those. This sort of step hasn't been checked against measurements. In a related check of 14 measured bonds of H, O, Cl and I atoms to metals, r²SCAN+rVV10 overbound by a mean 12% (28% in the four with a halogen), where RPBE erred by 5%. RPBE has no dispersion term, so can put a state that dispersion binds, as it does a large adsorbed molecule, far too high. The methods' agreement is therefore also counted without it. Each member's path starts from just one arrangement. So a difference of several tenths of an eV, or as much as a barrier itself, may only reflect the side from which the ligand comes, or a missed path."], "members": [{"member": "O", "note": "Its own record lists a doubt. It counts from a form of the surface 0.28 eV below the prepared one. Its path ends 0.61 eV above the lowest adsorbed product found.", "r²SCAN+rVV10": 0.7, "rev-vdW-DF2": 0.74, "RPBE": 0.88}, {"member": "F", "r²SCAN+rVV10": 0.57, "rev-vdW-DF2": 0.49, "RPBE": 0.41}, {"member": "Cl", "note": "Its own record lists a doubt. The barrier counts from before a move of 2.9 Å to the path's start, whose own saddle wasn't located. ", "r²SCAN+rVV10": 0.77, "rev-vdW-DF2": 0.67, "RPBE": 0.93}, {"member": "Br", "note": "Its own record lists a doubt. It counts from a form of the surface 0.26 eV below the prepared one. The barrier counts from before a move of 3.0 Å to the path's start, whose own saddle wasn't located. ", "r²SCAN+rVV10": 0.61, "rev-vdW-DF2": 0.51, "RPBE": 0.77}], "agreement": {"margin": 0.03, "all methods but RPBE": {"on_each_member's_sign": {"agree": 4, "disagree": 0}, "on_each_pair's_order": {"agree": 4, "disagree": 1, "too_close_to_tell": 1}}, "all methods": {"on_each_member's_sign": {"agree": 4, "disagree": 0}, "on_each_pair's_order": {"agree": 4, "disagree": 1, "too_close_to_tell": 1}}, "rev-vdW-DF2 against r²SCAN+rVV10": {"on_each_member's_sign": {"agree": 4, "disagree": 0}, "on_each_pair's_order": {"agree": 4, "disagree": 1, "too_close_to_tell": 1}, "mean_difference": -0.06, "mean_absolute_difference_as_percent_of_the_mean_size": 12.1, "mean_absolute_difference_in_changes_between_members_as_percent_of_their_mean_size": 63.8}, "RPBE against r²SCAN+rVV10": {"on_each_member's_sign": {"agree": 4, "disagree": 0}, "on_each_pair's_order": {"agree": 6, "disagree": 0}, "mean_difference": 0.085, "mean_absolute_difference_as_percent_of_the_mean_size": 24.9, "mean_absolute_difference_in_changes_between_members_as_percent_of_their_mean_size": 147.8}}}, {"quantity": "the reaction energy of the ligand's uptake, to the lowest adsorbed product found, in eV", "methods_and_checks": ["Plane-wave PAW DFT on slabs in the DFT code, with no zero-point terms. A learned potential proposed the structures, r²SCAN+rVV10 converged them, and any other method is a single point on those. This sort of step hasn't been checked against measurements. In a related check of 14 measured bonds of H, O, Cl and I atoms to metals, r²SCAN+rVV10 overbound by a mean 12% (28% in the four with a halogen), where RPBE erred by 5%. RPBE has no dispersion term, so can put a state that dispersion binds, as it does a large adsorbed molecule, far too high. The methods' agreement is therefore also counted without it."], "members": [{"member": "O", "note": "Its own record lists a doubt. It counts from a form of the surface 0.28 eV below the prepared one.", "r²SCAN+rVV10": -0.16, "rev-vdW-DF2": -0.18, "RPBE": -0.31}, {"member": "F", "r²SCAN+rVV10": -0.23, "rev-vdW-DF2": -0.23, "RPBE": -0.09}, {"member": "Cl", "note": "Its own record lists a doubt.", "r²SCAN+rVV10": 0.02, "rev-vdW-DF2": -0.09, "RPBE": 0.06}, {"member": "Br", "note": "Its own record lists a doubt. It counts from a form of the surface 0.26 eV below the prepared one.", "r²SCAN+rVV10": 0.17, "rev-vdW-DF2": 0.04, "RPBE": 0.21}], "agreement": {"margin": 0.03, "all methods but RPBE": {"on_each_member's_sign": {"agree": 3, "disagree": 0, "too_close_to_tell": 1}, "on_each_pair's_order": {"agree": 6, "disagree": 0}}, "all methods": {"on_each_member's_sign": {"agree": 3, "disagree": 1}, "on_each_pair's_order": {"agree": 5, "disagree": 1}}, "rev-vdW-DF2 against r²SCAN+rVV10": {"on_each_member's_sign": {"agree": 3, "disagree": 0, "too_close_to_tell": 1}, "on_each_pair's_order": {"agree": 6, "disagree": 0}, "mean_difference": -0.065, "mean_absolute_difference_as_percent_of_the_mean_size": 44.8, "mean_absolute_difference_in_changes_between_members_as_percent_of_their_mean_size": 34.8}, "RPBE against r²SCAN+rVV10": {"on_each_member's_sign": {"agree": 3, "disagree": 0, "too_close_to_tell": 1}, "on_each_pair's_order": {"agree": 5, "disagree": 1}, "mean_difference": 0.0175, "mean_absolute_difference_as_percent_of_the_mean_size": 63.8, "mean_absolute_difference_in_changes_between_members_as_percent_of_their_mean_size": 63.0}}}, {"quantity": "the desorption energy of the lowest adsorbed product found, in eV", "methods_and_checks": ["Plane-wave PAW DFT on slabs in the DFT code, with no zero-point terms. A learned potential proposed the structures, r²SCAN+rVV10 converged them, and any other method is a single point on those. This sort of step hasn't been checked against measurements. In a related check of 14 measured bonds of H, O, Cl and I atoms to metals, r²SCAN+rVV10 overbound by a mean 12% (28% in the four with a halogen), where RPBE erred by 5%. RPBE has no dispersion term, so can put a state that dispersion binds, as it does a large adsorbed molecule, far too high. The methods' agreement is therefore also counted without it."], "members": [{"member": "O", "note": "Its own record lists a doubt.", "r²SCAN+rVV10": 6.88, "rev-vdW-DF2": 6.39, "RPBE": 5.29}, {"member": "F", "r²SCAN+rVV10": 6.52, "rev-vdW-DF2": 6.21, "RPBE": 5.22}, {"member": "Cl", "note": "Its own record lists a doubt.", "r²SCAN+rVV10": 6.95, "rev-vdW-DF2": 7.06, "RPBE": 5.57}, {"member": "Br", "note": "Its own record lists a doubt.", "r²SCAN+rVV10": 7.08, "rev-vdW-DF2": 7.19, "RPBE": 5.66}], "agreement": {"margin": 0.03, "all methods but RPBE": {"on_each_member's_sign": {"agree": 4, "disagree": 0}, "on_each_pair's_order": {"agree": 6, "disagree": 0}}, "all methods": {"on_each_member's_sign": {"agree": 4, "disagree": 0}, "on_each_pair's_order": {"agree": 6, "disagree": 0}}, "rev-vdW-DF2 against r²SCAN+rVV10": {"on_each_member's_sign": {"agree": 4, "disagree": 0}, "on_each_pair's_order": {"agree": 6, "disagree": 0}, "mean_difference": -0.145, "mean_absolute_difference_as_percent_of_the_mean_size": 3.7, "mean_absolute_difference_in_changes_between_members_as_percent_of_their_mean_size": 126.9}, "RPBE against r²SCAN+rVV10": {"on_each_member's_sign": {"agree": 4, "disagree": 0}, "on_each_pair's_order": {"agree": 6, "disagree": 0}, "mean_difference": -1.42, "mean_absolute_difference_as_percent_of_the_mean_size": 20.7, "mean_absolute_difference_in_changes_between_members_as_percent_of_their_mean_size": 52.0}}}, {"quantity": "the reaction energy, to the product in the gas, in eV", "methods_and_checks": ["Plane-wave PAW DFT on slabs in the DFT code, with no zero-point terms. A learned potential proposed the structures, r²SCAN+rVV10 converged them, and any other method is a single point on those. This sort of step hasn't been checked against measurements. In a related check of 14 measured bonds of H, O, Cl and I atoms to metals, r²SCAN+rVV10 overbound by a mean 12% (28% in the four with a halogen), where RPBE erred by 5%. RPBE has no dispersion term, so can put a state that dispersion binds, as it does a large adsorbed molecule, far too high. The methods' agreement is therefore also counted without it."], "members": [{"member": "O", "note": "Its own record lists a doubt. It counts from a form of the surface 0.28 eV below the prepared one.", "r²SCAN+rVV10": 6.72, "rev-vdW-DF2": 6.21, "RPBE": 4.98}, {"member": "F", "r²SCAN+rVV10": 6.29, "rev-vdW-DF2": 5.97, "RPBE": 5.13}, {"member": "Cl", "note": "Its own record lists a doubt.", "r²SCAN+rVV10": 6.97, "rev-vdW-DF2": 6.96, "RPBE": 5.62}, {"member": "Br", "note": "Its own record lists a doubt. It counts from a form of the surface 0.26 eV below the prepared one.", "r²SCAN+rVV10": 7.25, "rev-vdW-DF2": 7.24, "RPBE": 5.87}], "agreement": {"margin": 0.03, "all methods but RPBE": {"on_each_member's_sign": {"agree": 4, "disagree": 0}, "on_each_pair's_order": {"agree": 6, "disagree": 0}}, "all methods": {"on_each_member's_sign": {"agree": 4, "disagree": 0}, "on_each_pair's_order": {"agree": 5, "disagree": 1}}, "rev-vdW-DF2 against r²SCAN+rVV10": {"on_each_member's_sign": {"agree": 4, "disagree": 0}, "on_each_pair's_order": {"agree": 6, "disagree": 0}, "mean_difference": -0.212, "mean_absolute_difference_as_percent_of_the_mean_size": 3.1, "mean_absolute_difference_in_changes_between_members_as_percent_of_their_mean_size": 57.8}, "RPBE against r²SCAN+rVV10": {"on_each_member's_sign": {"agree": 4, "disagree": 0}, "on_each_pair's_order": {"agree": 5, "disagree": 1}, "mean_difference": -1.41, "mean_absolute_difference_as_percent_of_the_mean_size": 20.7, "mean_absolute_difference_in_changes_between_members_as_percent_of_their_mean_size": 56.5}}}]}